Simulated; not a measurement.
{"series": "On HfF₄(100), TiCl₄ hands one Cl after another to one Hf atom", "what_changes": "the number that the atom has already", "about": "These values are gathered from the members' own records, and the series may have further members that aren't given here. A pair of members is compared in the methods that have both. The methods disagree on it if two put it in opposite orders, each by more than any stated margin, and it's otherwise too close to tell if one is within that margin. Signs are counted likewise. A percentage is null where the mean size is within the margin. Agreement between methods doesn't show that they're right.", "quantities": [{"quantity": "the barrier from the lowest earlier minimum on the surface to the saddle, in eV", "methods_and_checks": ["A model of a step in thermal atomic layer etching. Materials and reagents are varied systematically, so this pair needn't be a known or workable etch. A star marks what is bound to the surface. Each gas is the one written molecule, though some would condense or form dimers, as those of Al and Ga do strongly. Plane-wave PAW DFT on slabs in the DFT code, with no zero-point terms. A learned potential proposed the structures, r²SCAN+rVV10 converged them, and any other method is a single point on those. This sort missed our check against the temperatures at which chlorosilanes begin to exchange Cl for F on fluoride powders, which tests only an order. Over 14 cases, the path's highest point over the free reagent in r²SCAN+rVV10 put 16 of 22 like pairs (73%) in the measured order, where the mark was 75% and chance gives 50%. No other reagent or sort of surface was tested. Si(CH₃)₄, which doesn't react, lay above SiCl₄ on 5 of the 5 fluorides that have both values, where the mark was 5 of 6. No single step's measured barrier was found. RPBE has no dispersion term, so can put a state that dispersion binds, as it does a large adsorbed molecule, far too high. The methods' agreement is therefore also counted without it. A search with twice the effort and another seed led DFT to a highest saddle or a product over 0.1 eV lower in 8 of 28 repeated cases (by up to 1.19 eV), and to another sort of outcome in 3. On bare oxides alone, it found a lower one in 4 of 7. "], "members": [{"member": "0", "note": "F* + TiCl₄ → Cl* + TiFCl₃. Ti goes to a terminal F of the same Hf atom. The Ti–F bond is already made at the path's start, and its forming may have a barrier. In r²SCAN+rVV10 this path's own products lie 0.6 eV above the saddle. Its own record lists a doubt. Its saddle is very loose, or another motion's.", "r²SCAN+rVV10": 0.44, "HSE06-D3(BJ)": 0.41, "rev-vdW-DF2": 0.35, "RPBE": 0.26, "ωB97M-V": 0.4}, {"member": "1", "note": "F* + TiCl₄ → Cl* + TiFCl₃. Ti goes to a terminal F that isn't bonded to that Hf atom. The Ti–F bond is already made at the path's start, and its forming may have a barrier. In r²SCAN+rVV10 this path's own products lie 0.9 eV above the saddle. Its own record lists a doubt. It counts from the gas bound at another site. Its saddle is very loose, or another motion's. ", "r²SCAN+rVV10": 0.42, "HSE06-D3(BJ)": 0.43, "rev-vdW-DF2": 0.37, "RPBE": 0.4, "ωB97M-V": 0.33}, {"member": "2", "note": "No reliable value was found."}], "agreement": {"margin": 0.03, "all methods but RPBE": {"on_each_member's_sign": {"agree": 2, "disagree": 0}, "on_each_pair's_order": {"agree": 0, "disagree": 0, "too_close_to_tell": 1}}, "all methods": {"on_each_member's_sign": {"agree": 2, "disagree": 0}, "on_each_pair's_order": {"agree": 0, "disagree": 1}}, "HSE06-D3(BJ) against r²SCAN+rVV10": {"on_each_member's_sign": {"agree": 2, "disagree": 0}, "on_each_pair's_order": {"agree": 0, "disagree": 0, "too_close_to_tell": 1}, "mean_difference": -0.01, "mean_absolute_difference_as_percent_of_the_mean_size": 4.7, "mean_absolute_difference_in_changes_between_members_as_percent_of_their_mean_size": null}, "rev-vdW-DF2 against r²SCAN+rVV10": {"on_each_member's_sign": {"agree": 2, "disagree": 0}, "on_each_pair's_order": {"agree": 0, "disagree": 0, "too_close_to_tell": 1}, "mean_difference": -0.07, "mean_absolute_difference_as_percent_of_the_mean_size": 16.3, "mean_absolute_difference_in_changes_between_members_as_percent_of_their_mean_size": null}, "ωB97M-V against r²SCAN+rVV10": {"on_each_member's_sign": {"agree": 2, "disagree": 0}, "on_each_pair's_order": {"agree": 0, "disagree": 0, "too_close_to_tell": 1}, "mean_difference": -0.065, "mean_absolute_difference_as_percent_of_the_mean_size": 15.1, "mean_absolute_difference_in_changes_between_members_as_percent_of_their_mean_size": null}, "RPBE against r²SCAN+rVV10": {"on_each_member's_sign": {"agree": 2, "disagree": 0}, "on_each_pair's_order": {"agree": 0, "disagree": 0, "too_close_to_tell": 1}, "mean_difference": -0.1, "mean_absolute_difference_as_percent_of_the_mean_size": 23.3, "mean_absolute_difference_in_changes_between_members_as_percent_of_their_mean_size": null}}}, {"quantity": "the saddle's energy from the gas, in eV", "methods_and_checks": ["A model of a step in thermal atomic layer etching. Materials and reagents are varied systematically, so this pair needn't be a known or workable etch. A star marks what is bound to the surface. Each gas is the one written molecule, though some would condense or form dimers, as those of Al and Ga do strongly. Plane-wave PAW DFT on slabs in the DFT code, with no zero-point terms. A learned potential proposed the structures, r²SCAN+rVV10 converged them, and any other method is a single point on those. This sort missed our check against the temperatures at which chlorosilanes begin to exchange Cl for F on fluoride powders, which tests only an order. Over 14 cases, the path's highest point over the free reagent in r²SCAN+rVV10 put 16 of 22 like pairs (73%) in the measured order, where the mark was 75% and chance gives 50%. No other reagent or sort of surface was tested. Si(CH₃)₄, which doesn't react, lay above SiCl₄ on 5 of the 5 fluorides that have both values, where the mark was 5 of 6. No single step's measured barrier was found. RPBE has no dispersion term, so can put a state that dispersion binds, as it does a large adsorbed molecule, far too high. The methods' agreement is therefore also counted without it. A search with twice the effort and another seed led DFT to a highest saddle or a product over 0.1 eV lower in 8 of 28 repeated cases (by up to 1.19 eV), and to another sort of outcome in 3. On bare oxides alone, it found a lower one in 4 of 7. "], "members": [{"member": "0", "note": "F* + TiCl₄ → Cl* + TiFCl₃. Ti goes to a terminal F of the same Hf atom. The Ti–F bond is already made at the path's start, and its forming may have a barrier. In r²SCAN+rVV10 this path's own products lie 0.6 eV above the saddle. Its own record lists a doubt. Its saddle is very loose, or another motion's.", "r²SCAN+rVV10": -0.6, "HSE06-D3(BJ)": -0.57, "rev-vdW-DF2": -0.25, "RPBE": 0.96, "ωB97M-V": -0.63}, {"member": "1", "note": "F* + TiCl₄ → Cl* + TiFCl₃. Ti goes to a terminal F that isn't bonded to that Hf atom. The Ti–F bond is already made at the path's start, and its forming may have a barrier. In r²SCAN+rVV10 this path's own products lie 0.9 eV above the saddle. Its own record lists a doubt. Its saddle is very loose, or another motion's. ", "r²SCAN+rVV10": -0.61, "HSE06-D3(BJ)": -0.55, "rev-vdW-DF2": -0.23, "RPBE": 1.11, "ωB97M-V": -0.69}, {"member": "2", "note": "F* + TiCl₄ → Cl* + TiFCl₃. Ti goes to a terminal F that isn't bonded to that Hf atom. The Ti–F bond is already made at the path's start, and its forming may have a barrier. The path starts after a move of one of the surface's F, whose barrier is unknown. In r²SCAN+rVV10 this path's own products lie 0.9 eV above the saddle. No path was converged up to one of its minima, so a higher saddle may lie there. The forms with several ligands are from one search alone. Its starting surface lies 0.1 eV above its lowest form. Its starting surface may be metastable. Its own record lists a doubt. Its saddle is very loose, or another motion's.", "r²SCAN+rVV10": -0.28, "HSE06-D3(BJ)": -0.22, "rev-vdW-DF2": 0.09, "RPBE": 1.42, "ωB97M-V": -0.35}], "agreement": {"margin": 0.03, "all methods but RPBE": {"on_each_member's_sign": {"agree": 2, "disagree": 1}, "on_each_pair's_order": {"agree": 2, "disagree": 0, "too_close_to_tell": 1}}, "all methods": {"on_each_member's_sign": {"agree": 0, "disagree": 3}, "on_each_pair's_order": {"agree": 2, "disagree": 1}}, "HSE06-D3(BJ) against r²SCAN+rVV10": {"on_each_member's_sign": {"agree": 3, "disagree": 0}, "on_each_pair's_order": {"agree": 2, "disagree": 0, "too_close_to_tell": 1}, "mean_difference": 0.05, "mean_absolute_difference_as_percent_of_the_mean_size": 10.1, "mean_absolute_difference_in_changes_between_members_as_percent_of_their_mean_size": 9.1}, "rev-vdW-DF2 against r²SCAN+rVV10": {"on_each_member's_sign": {"agree": 2, "disagree": 1}, "on_each_pair's_order": {"agree": 2, "disagree": 0, "too_close_to_tell": 1}, "mean_difference": 0.367, "mean_absolute_difference_as_percent_of_the_mean_size": 73.8, "mean_absolute_difference_in_changes_between_members_as_percent_of_their_mean_size": 9.1}, "ωB97M-V against r²SCAN+rVV10": {"on_each_member's_sign": {"agree": 3, "disagree": 0}, "on_each_pair's_order": {"agree": 2, "disagree": 0, "too_close_to_tell": 1}, "mean_difference": -0.06, "mean_absolute_difference_as_percent_of_the_mean_size": 12.1, "mean_absolute_difference_in_changes_between_members_as_percent_of_their_mean_size": 15.2}, "RPBE against r²SCAN+rVV10": {"on_each_member's_sign": {"agree": 0, "disagree": 3}, "on_each_pair's_order": {"agree": 2, "disagree": 0, "too_close_to_tell": 1}, "mean_difference": 1.66, "mean_absolute_difference_as_percent_of_the_mean_size": 334.2, "mean_absolute_difference_in_changes_between_members_as_percent_of_their_mean_size": 48.5}}}, {"quantity": "the adsorption energy, in eV", "methods_and_checks": ["A model of a step in thermal atomic layer etching. Materials and reagents are varied systematically, so this pair needn't be a known or workable etch. A star marks what is bound to the surface. Each gas is the one written molecule, though some would condense or form dimers, as those of Al and Ga do strongly. Plane-wave PAW DFT on slabs in the DFT code, with no zero-point terms. A learned potential proposed the structures, r²SCAN+rVV10 converged them, and any other method is a single point on those. This sort missed our check against the temperatures at which chlorosilanes begin to exchange Cl for F on fluoride powders, which tests only an order. Over 14 cases, the path's highest point over the free reagent in r²SCAN+rVV10 put 16 of 22 like pairs (73%) in the measured order, where the mark was 75% and chance gives 50%. No other reagent or sort of surface was tested. Si(CH₃)₄, which doesn't react, lay above SiCl₄ on 5 of the 5 fluorides that have both values, where the mark was 5 of 6. No single step's measured barrier was found. RPBE has no dispersion term, so can put a state that dispersion binds, as it does a large adsorbed molecule, far too high. The methods' agreement is therefore also counted without it. A search with twice the effort and another seed led DFT to a highest saddle or a product over 0.1 eV lower in 8 of 28 repeated cases (by up to 1.19 eV), and to another sort of outcome in 3. On bare oxides alone, it found a lower one in 4 of 7. "], "members": [{"member": "0", "note": "F* + TiCl₄ → Cl* + TiFCl₃. The gas is bound as an adduct, by its Ti to the surface's F. A ligand has all but passed to the surface. Its own record lists a doubt.", "r²SCAN+rVV10": -1.04, "HSE06-D3(BJ)": -0.97, "rev-vdW-DF2": -0.6, "RPBE": 0.7, "ωB97M-V": -1.02}, {"member": "1", "note": "F* + TiCl₄ → Cl* + TiFCl₃. The gas is bound as an adduct, by its Ti to the surface's F. A ligand has all but passed to the surface. Its own record lists a doubt.", "r²SCAN+rVV10": -1.04, "HSE06-D3(BJ)": -0.98, "rev-vdW-DF2": -0.6, "RPBE": 0.71, "ωB97M-V": -1.02}, {"member": "2", "note": "F* + TiCl₄ → Cl* + TiFCl₃. The gas is bound as an adduct, by its Ti to the surface's F. The forms with several ligands are from one search alone. Its starting surface lies 0.1 eV above its lowest form. Its starting surface may be metastable. Its own record lists a doubt.", "r²SCAN+rVV10": -0.99, "HSE06-D3(BJ)": -0.85, "rev-vdW-DF2": -0.52, "RPBE": 1.08, "ωB97M-V": -1.05}], "agreement": {"margin": 0.03, "all methods but RPBE": {"on_each_member's_sign": {"agree": 3, "disagree": 0}, "on_each_pair's_order": {"agree": 0, "disagree": 0, "too_close_to_tell": 3}}, "all methods": {"on_each_member's_sign": {"agree": 0, "disagree": 3}, "on_each_pair's_order": {"agree": 0, "disagree": 0, "too_close_to_tell": 3}}, "HSE06-D3(BJ) against r²SCAN+rVV10": {"on_each_member's_sign": {"agree": 3, "disagree": 0}, "on_each_pair's_order": {"agree": 2, "disagree": 0, "too_close_to_tell": 1}, "mean_difference": 0.09, "mean_absolute_difference_as_percent_of_the_mean_size": 8.8, "mean_absolute_difference_in_changes_between_members_as_percent_of_their_mean_size": 160.0}, "rev-vdW-DF2 against r²SCAN+rVV10": {"on_each_member's_sign": {"agree": 3, "disagree": 0}, "on_each_pair's_order": {"agree": 2, "disagree": 0, "too_close_to_tell": 1}, "mean_difference": 0.45, "mean_absolute_difference_as_percent_of_the_mean_size": 44.0, "mean_absolute_difference_in_changes_between_members_as_percent_of_their_mean_size": 60.0}, "ωB97M-V against r²SCAN+rVV10": {"on_each_member's_sign": {"agree": 3, "disagree": 0}, "on_each_pair's_order": {"agree": 0, "disagree": 0, "too_close_to_tell": 3}, "mean_difference": -0.00667, "mean_absolute_difference_as_percent_of_the_mean_size": 3.3, "mean_absolute_difference_in_changes_between_members_as_percent_of_their_mean_size": 160.0}, "RPBE against r²SCAN+rVV10": {"on_each_member's_sign": {"agree": 0, "disagree": 3}, "on_each_pair's_order": {"agree": 2, "disagree": 0, "too_close_to_tell": 1}, "mean_difference": 1.85, "mean_absolute_difference_as_percent_of_the_mean_size": 181.1, "mean_absolute_difference_in_changes_between_members_as_percent_of_their_mean_size": 660.0}}}, {"quantity": "the reaction energy, in eV", "methods_and_checks": ["A model of a step in thermal atomic layer etching. Materials and reagents are varied systematically, so this pair needn't be a known or workable etch. A star marks what is bound to the surface. Each gas is the one written molecule, though some would condense or form dimers, as those of Al and Ga do strongly. Plane-wave PAW DFT on slabs in the DFT code, with no zero-point terms. A learned potential proposed the structures, r²SCAN+rVV10 converged them, and any other method is a single point on those. This sort missed our check against the temperatures at which chlorosilanes begin to exchange Cl for F on fluoride powders, which tests only an order. Over 14 cases, the path's highest point over the free reagent in r²SCAN+rVV10 put 16 of 22 like pairs (73%) in the measured order, where the mark was 75% and chance gives 50%. No other reagent or sort of surface was tested. Si(CH₃)₄, which doesn't react, lay above SiCl₄ on 5 of the 5 fluorides that have both values, where the mark was 5 of 6. No single step's measured barrier was found. RPBE has no dispersion term, so can put a state that dispersion binds, as it does a large adsorbed molecule, far too high. The methods' agreement is therefore also counted without it. A search with twice the effort and another seed led DFT to a highest saddle or a product over 0.1 eV lower in 8 of 28 repeated cases (by up to 1.19 eV), and to another sort of outcome in 3. On bare oxides alone, it found a lower one in 4 of 7. "], "members": [{"member": "0", "note": "F* + TiCl₄ → Cl* + TiFCl₃. Its own record lists a doubt.", "r²SCAN+rVV10": 0.02, "HSE06-D3(BJ)": 0.01, "rev-vdW-DF2": 0.05, "RPBE": 0.11, "ωB97M-V": -0.02}, {"member": "1", "note": "F* + TiCl₄ → Cl* + TiFCl₃. The surface after is in the lowest form that was found with the ligand on that atom, and not the path's own. Its own record lists a doubt.", "r²SCAN+rVV10": 0.15, "rev-vdW-DF2": 0.19, "RPBE": 0.36, "HSE06-D3(BJ)": 0.12, "ωB97M-V": 0.07}, {"member": "2", "note": "F* + TiCl₄ → Cl* + TiFCl₃. Its starting surface may be metastable. The surfaces before and after are each in the lowest form that was found with the ligand on that atom, and not the path's own. Its own record lists a doubt.", "r²SCAN+rVV10": 0.38, "rev-vdW-DF2": 0.39, "RPBE": 0.55, "HSE06-D3(BJ)": 0.35, "ωB97M-V": 0.34}], "agreement": {"margin": 0.03, "all methods but RPBE": {"on_each_member's_sign": {"agree": 2, "disagree": 0, "too_close_to_tell": 1}, "on_each_pair's_order": {"agree": 3, "disagree": 0}}, "all methods": {"on_each_member's_sign": {"agree": 2, "disagree": 0, "too_close_to_tell": 1}, "on_each_pair's_order": {"agree": 3, "disagree": 0}}, "HSE06-D3(BJ) against r²SCAN+rVV10": {"on_each_member's_sign": {"agree": 2, "disagree": 0, "too_close_to_tell": 1}, "on_each_pair's_order": {"agree": 3, "disagree": 0}, "mean_difference": -0.0233, "mean_absolute_difference_as_percent_of_the_mean_size": 12.7, "mean_absolute_difference_in_changes_between_members_as_percent_of_their_mean_size": 5.6}, "rev-vdW-DF2 against r²SCAN+rVV10": {"on_each_member's_sign": {"agree": 2, "disagree": 0, "too_close_to_tell": 1}, "on_each_pair's_order": {"agree": 3, "disagree": 0}, "mean_difference": 0.0267, "mean_absolute_difference_as_percent_of_the_mean_size": 14.5, "mean_absolute_difference_in_changes_between_members_as_percent_of_their_mean_size": 8.3}, "ωB97M-V against r²SCAN+rVV10": {"on_each_member's_sign": {"agree": 2, "disagree": 0, "too_close_to_tell": 1}, "on_each_pair's_order": {"agree": 3, "disagree": 0}, "mean_difference": -0.0533, "mean_absolute_difference_as_percent_of_the_mean_size": 29.1, "mean_absolute_difference_in_changes_between_members_as_percent_of_their_mean_size": 11.1}, "RPBE against r²SCAN+rVV10": {"on_each_member's_sign": {"agree": 2, "disagree": 0, "too_close_to_tell": 1}, "on_each_pair's_order": {"agree": 3, "disagree": 0}, "mean_difference": 0.157, "mean_absolute_difference_as_percent_of_the_mean_size": 85.5, "mean_absolute_difference_in_changes_between_members_as_percent_of_their_mean_size": 33.3}}}]}